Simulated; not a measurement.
{"formula": "C6H8CuN10O2", "space_group": "P2_1/c", "property": "orbital make-up of the electronic states", "method": {"name": "r²SCAN+rVV10, with Löwdin's projections of the states", "program": "our DFT code", "known_error": "In our tests on 61 crystals, our DFT code and VASP agreed within 0.05 eV on a centre and 1 point on a share nine times in ten, but another choice of orbitals often changes a share by 10 to 60% of itself, and typically moves a centre by 0.1 eV, or by 0.3 for an early metal's d and 0.7 for a metal's p."}, "notes": ["Our DFT code projects the states on free atoms' orbitals, made orthogonal by Löwdin's method, and our own script averages over energy, so counts and shares are approximate.", "A shell's centre is the mean energy of the middle 80% of its filled states, over all its element's atoms, and its marks are the means around their 10% and 90% points. Its count includes its share of the bonds, so a formally empty shell has one too.", "Energies are from the valence-band top, and states are counted down to −12 eV. A shell may have gaps between its marks, so its centre is a mean and needn't be a level. Weight in a distant band can pull a mark far out, and the centre too.", "The shares of the highest filled and the lowest empty state are means over any states that are degenerate with them. Those within 0.3 eV can differ, since a flatter band nearby can outweigh that state.", "The rest of the states lies in shells that aren't named, such as most elements' outer s, or in no orbital, as between the atoms. Most metals' empty p shells aren't projected on, so their neighbours' counts and shares take in part of that weight.", "The remaining notes are on the crystal's structure and ground state.", "r²SCAN binds monovalent Cu in oxides too weakly against divalent Cu and the metal, by about 0.1 eV for each Cu atom in our test against measurement. So it makes Cu₂O unstable against CuO and Cu, though the real one is stable.", "Without a U, the gap in r²SCAN+rVV10 of a compound with moments on an open d shell can be several times too narrow.", "r²SCAN+rVV10 can choose the wrong magnetic order, or give one to a crystal that really has none."], "caution": "Some of these results are doubtful; see the notes after them.", "structure": {"cell": {"a": 6.991, "b": 8.934, "c": 9.418, "beta": 123.29}, "sites": [["Cu", "2a", 0, 0, 0], ["C", "4e", 0.2942, 0.1948, 0.9506], ["C", "4e", 0.2837, 0.5186, 0.1333], ["C", "4e", 0.4958, 0.0396, 0.2008], ["O", "4e", 0.3317, 0.5462, 0.657], ["N", "4e", 0.0523, 0.7197, 0.7571], ["N", "4e", 0.0767, 0.1911, 0.2205], ["N", "4e", 0.0822, 0.1455, 0.8897], ["N", "4e", 0.2968, 0.204, 0.3485], ["N", "4e", 0.4871, 0.1529, 0.1028], ["H", "4e", 0.1605, 0.6054, 0.1094], ["H", "4e", 0.2141, 0.0912, 0.6312], ["H", "4e", 0.3187, 0.5212, 0.0339], ["H", "4e", 0.3675, 0.7159, 0.3546]], "relaxed_in": "r²SCAN+rVV10", "starting_structure": "a measured one from the Crystallography Open Database"}, "values": {"filled_shells": {"Cu 3d": {"electrons_per_atom": 9.2, "centre_eV": -2.14, "lower_mark_eV": -4.5, "upper_mark_eV": -0.5}, "C 2p": {"electrons_per_atom": 2.4, "centre_eV": -5.85, "lower_mark_eV": -10.2, "upper_mark_eV": -2.6}, "O 2p": {"electrons_per_atom": 4.7, "centre_eV": -4.38, "lower_mark_eV": -8.2, "upper_mark_eV": -1.4}, "N 2p": {"electrons_per_atom": 3.4, "centre_eV": -5.04, "lower_mark_eV": -10.8, "upper_mark_eV": -1.4}, "H 1s": {"electrons_per_atom": 0.6, "centre_eV": -6.02, "lower_mark_eV": -10.3, "upper_mark_eV": -3.9}}, "shares_within_0.3_eV_of_the_valence_band_top_percent": {"Cu 3d": 57, "N 2p": 22, "O 2p": 8, "C 2p": 2, "the rest": 11}, "shares_within_0.3_eV_of_the_conduction_band_bottom_percent": {"Cu 3d": 61, "N 2p": 14, "O 2p": 12, "C 2p": 3, "the rest": 10}, "shares_of_the_highest_filled_state_percent": {"Cu 3d": 60, "N 2p": 21, "O 2p": 7, "C 2p": 2, "the rest": 10}, "shares_of_the_lowest_empty_state_percent": {"Cu 3d": 63, "O 2p": 13, "N 2p": 11, "C 2p": 3, "H 1s": 1, "the rest": 10}, "other_spins_edge_below_the_valence_band_top_eV": 0.2, "other_spins_edge_above_the_conduction_band_bottom_eV": 2.05, "top_and_bottom_have_opposite_spins": false}, "ground_state": {"method": "r²SCAN+rVV10", "program": "our DFT code", "energy_above_hull_meV_per_atom": 230, "magnetic_order": "ferromagnetic", "kind_of_order_is_decided_in_this_method": false}, "notes_on_the_results": {"notes": ["What a shell has below the lowest energy that is counted, as in the 2s bands of N, O and F, is left out, so its count can be short. That limit may run through a band here, so the marks and centres of C 2p, N 2p and H 1s may depend on it.", "The remaining notes are on the crystal's structure and ground state.", "The magnetic order is undecided, since the lowest states are too close to rank with confidence."]}, "run_times": {"this_property": ["Our DFT code, r²SCAN+rVV10 single point with density of states (54 atoms, 48 k-points, 392-point k-mesh for the density of states, spin-polarised): 3.4 min on 16 vCPUs (Intel Xeon)."]}}